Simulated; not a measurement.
{"formula": "WPt6Cu5", "space_group": "Cmmm", "property": "electric field gradients and quadrupole couplings", "method": {"name": "r²SCAN", "program": "dft", "known_error": "These runs use's own PAW data, which differ from the ground state's."}, "notes": ["The gradients are for atoms at rest. Vzz is the tensor's principal value of largest size. A coupling is the size of eQVzz/h, for the isotope's tabulated quadrupole moment Q (Stone, IAEA, INDC(NDS)-0833, 2021). A site's number counts its element's sites in the structure's order.", "Spin–orbit coupling is left out, which can move the gradients at and beside W and Pt. In our tests it moved some heavy elements' by next to nothing, and Bi's in Bi₂Se₃ by over half."], "caution": "Some of these results are doubtful; see the notes after them.", "values": {"sites": {"W": {"Vzz_1e21_V_per_m2": -8.68, "asymmetry": 0.24}, "Pt1": {"Vzz_1e21_V_per_m2": 13.6, "asymmetry": 0.5, "Vzz_axis": "along c"}, "Pt2": {"Vzz_1e21_V_per_m2": 12.5, "asymmetry": 0.07, "Vzz_axis": "at 29° to its shortest bond (to W)"}, "Cu1": {"Vzz_1e21_V_per_m2": 2.15, "asymmetry": 0.81, "isotope": "63Cu", "quadrupole_coupling_size_MHz": 11.4, "highest_NQR_line_MHz": 6.32}, "Cu2": {"Vzz_1e21_V_per_m2": -2.91, "asymmetry": 0.01, "isotope": "63Cu", "quadrupole_coupling_size_MHz": 15.5, "highest_NQR_line_MHz": 7.73}, "Cu3": {"Vzz_1e21_V_per_m2": 0.79, "asymmetry": 0.85, "isotope": "63Cu", "quadrupole_coupling_size_MHz": 4.2, "highest_NQR_line_MHz": 2.34}}}, "structure": {"cell": {"a": 3.91, "b": 11.73, "c": 7.23}, "sites": [["W", "2a", 0, 0, 0], ["Pt", "4l", 0, 0.5, 0.2454], ["Pt", "8n", 0, 0.1665, 0.2504], ["Cu", "2d", 0, 0, 0.5], ["Cu", "4i", 0, 0.3327, 0], ["Cu", "4j", 0, 0.3353, 0.5]], "relaxed_in": "r²SCAN", "starting_structure": "a calculated one from the Alexandria database"}, "ground_state": {"method": "r²SCAN", "program": "dft", "energy_above_hull_meV_per_atom": 10, "magnetic_order": "none"}, "notes_on_the_results": {"notes": ["By Löwdin's projections in the DFT code, Pt1's d orbitals hold 9.00 electrons, and dxy + dx²−y² − (dxz + dyz)/2 − dz² is −0.03, with z along the axis of Vzz; Pt2's d orbitals hold 9.07 electrons, and dxy + dx²−y² − (dxz + dyz)/2 − dz² is +0.02, with z along the axis of Vzz. These counts move charge from anions to cations, so they compare only between sites with like neighbours, and to about 0.03 electron. A positive imbalance makes Vzz more positive, but uneven p orbitals, which aren't counted, often outweigh it.", "The gradient at Pt1 and Pt2 is what is left of large parts that cancel.", "At W, Cu1, Cu2 and Cu3, a coarser mesh of k-points may change the gradient by up to a quarter, or by 0.04 × 10²¹ V/m² where it is small.", "We haven't compared a gradient at W, Pt1 and Pt2 with measurement, so the known error doesn't cover it.", "Where the asymmetry is near 1, Vzz's sign and axis say little."]}, "run_times": {"this_property": ["r²SCAN single point with electric field gradients (12 atoms, 1,152 k-points): 37 s on 4 vCPUs (AMD EPYC).", "r²SCAN single point with electric field gradients on a coarser k-mesh as a check (12 atoms, 540 k-points): 60 s on 4 vCPUs (Intel Xeon).", "r²SCAN single point (12 atoms, 540 k-points): 71 s on 4 vCPUs (AMD EPYC).", "Together these used 11 vCPU-minutes."]}}